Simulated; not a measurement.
{"formula": "GeN2", "space_group": "Pa-3", "property": "Raman spectrum", "method": {"name": "harmonic modes at Γ, from force constants, Born charges and Raman tensors by perturbation theory in r²SCAN, with Placzek's formula for a powder's areas at 532 nm and 300 K, off resonance", "program": "The DFT code, with our own scripts for the modes, their symmetries and their areas", "known_error": "In our tests on 40 insulators, half of 110 measured Raman lines were met within 1.4%, and nine in ten within 7%; the line of largest area was the one that is measured strongest in 8 of 10 crystals (whose spectra we took from memory), and no efficiency was set against a measured one."}, "notes": ["Strongest means of largest area. Widths aren't calculated, and a narrow line may stand taller.", "Only a few kinds of bond are examined in naming a mode's motion, so it may also stretch others.", "The remaining notes are on the crystal's structure and ground state.", "The gap in r²SCAN is typically 20 to 30% too narrow, by our tests."], "values": {"lines_allowed_by_symmetry": 5, "strongest_line_cm-1": 965, "strongest_line_percent_of_area": 92, "strongest_line_efficiency_1e-9_per_cm_per_sr": 500, "total_efficiency_1e-9_per_cm_per_sr": 540, "lines": [{"frequency_cm-1": 684, "symmetry": "Tg", "area_percent_of_strongest": 4, "kinetic_energy_and_motion": "N 100%; turns N₂ groups"}, {"frequency_cm-1": 746, "symmetry": "Tg", "area_percent_of_strongest": 1, "kinetic_energy_and_motion": "N 100%; turns N₂ groups"}, {"frequency_cm-1": 767, "symmetry": "Eg", "area_percent_of_strongest": 2, "kinetic_energy_and_motion": "N 100%; turns N₂ groups"}, {"frequency_cm-1": 965, "symmetry": "Ag", "area_percent_of_strongest": 100, "kinetic_energy_and_motion": "N 100%; stretches N–N"}, {"frequency_cm-1": 983, "symmetry": "Tg", "area_percent_of_strongest": 2, "kinetic_energy_and_motion": "N 100%; stretches N–N"}], "optical_modes_by_where_symmetry_allows_them": {"Raman": "Ag + Eg + 3Tg", "infrared": "5Tu", "neither Raman nor infrared": "2Au + 2Eu"}, "mean_electronic_permittivity": 6.7}, "structure": {"cell": {"a": 4.678}, "sites": [["Ge", "4a", 0, 0, 0], ["N", "8c", 0.4103, 0.4103, 0.4103]], "relaxed_in": "r²SCAN", "starting_structure": "a calculated one from the Open Quantum Materials Database"}, "ground_state": {"method": "r²SCAN", "program": "dft", "energy_above_hull_meV_per_atom": 325, "magnetic_order": "none"}, "notes_on_the_results": {"notes": ["In the vibration at 965 cm⁻¹, with the largest move of an atom taken as 0.1 Å, the first-order changes of length include +0.20 Å for N–N (1.45 Å long) and −0.03 Å for Ge–N (2.01 Å long).", "A separate calculation of its harmonic spectrum, by frozen waves, found no imaginary mode at its own wavevectors."]}, "run_times": {"this_property": ["r²SCAN DFPT Γ-point phonons, permittivity and Born charges with their ground state (12 atoms, 5×5×5 k-mesh, further k-points of its own for the field's response): 16 s on 16 vCPUs (AMD EPYC).", "r²SCAN DFPT Raman tensors and χ⁽²⁾ with their ground state (12 atoms, 4×4×4 k-mesh, 5×5×5 k-mesh for the density and further k-points of its own for the field's response): 20 s on 16 vCPUs (AMD EPYC).", "Together these used 9.6 vCPU-minutes."]}}